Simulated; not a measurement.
{"formula": "CdZnMnTe3", "space_group": "Imm2", "property": "electric field gradients and quadrupole couplings", "method": {"name": "r²SCAN+rVV10", "program": "dft", "known_error": "In our tests on 74 crystals, none a known magnet or with a U, 83 quadrupole couplings lay typically 10% from the measured ones, but small ones can be far off, and in four salts with nearly degenerate d orbitals Fe's Mössbauer splittings were mostly 1.6 to 3 times too large."}, "notes": ["The gradients are for atoms at rest. Vzz is the tensor's principal value of largest size. A coupling is the size of eQVzz/h, for the isotope's tabulated quadrupole moment Q (Stone, IAEA, INDC(NDS)-0833, 2021). A site's number counts its element's sites in the structure's order.", "Spin–orbit coupling is left out, which can move the gradients at and beside Te. In our tests it moved some heavy elements' by next to nothing, and Bi's in Bi₂Se₃ by over half.", "The gradients are those of the magnetic state, whose order, uneven filling of the orbitals or slight distortion can give a site a gradient or an asymmetry that the structure's symmetry forbids. Where it makes a site's atoms differ, the largest is given. An NQR line leaves out the hyperfine field of that order, which would split it.", "The remaining notes are on the crystal's structure and ground state.", "Without a U, the gap in r²SCAN+rVV10 of a compound with moments on an open d shell can be several times too narrow.", "With spin–orbit coupling a gap in r²SCAN+rVV10 is usually too narrow, so it needn't be nearer the real one than the gap without.", "r²SCAN+rVV10 can choose the wrong magnetic order, or give one to a crystal that really has none."], "structure": {"cell": {"a": 4.419, "b": 4.432, "c": 19.05}, "sites": [["Cd", "2a", 0, 0, 0], ["Zn", "2a", 0, 0, 0.333], ["Mn", "2a", 0, 0, 0.6726], ["Te", "2b", 0, 0.5, 0.2556], ["Te", "2b", 0, 0.5, 0.591], ["Te", "2b", 0, 0.5, 0.91]], "relaxed_in": "r²SCAN+rVV10", "starting_structure": "a calculated one from the Materials Project"}, "values": {"sites": {"Cd": {"Vzz_1e21_V_per_m2": -2.5, "asymmetry": 0.62}, "Zn": {"Vzz_1e21_V_per_m2": 0.84, "asymmetry": 0.23, "isotope": "67Zn", "quadrupole_coupling_size_MHz": 2.46, "highest_NQR_line_MHz": 0.732}, "Mn": {"Vzz_1e21_V_per_m2": -0.27, "asymmetry": 0.77, "Vzz_axis": "along c", "isotope": "55Mn", "quadrupole_coupling_size_MHz": 2.12, "highest_NQR_line_MHz": 0.583}, "Te1": {"Vzz_1e21_V_per_m2": 11.2, "asymmetry": 0.72}, "Te2": {"Vzz_1e21_V_per_m2": -8.15, "asymmetry": 0.14}, "Te3": {"Vzz_1e21_V_per_m2": -4.66, "asymmetry": 0.45}}}, "ground_state": {"method": "r²SCAN+rVV10", "program": "dft", "energy_above_hull_meV_per_atom": 18, "magnetic_order": "antiferromagnetic"}, "notes_on_the_results": {"notes": ["By Löwdin's projections, Mn's d orbitals hold 5.38 electrons, and dxy + dx²−y² − (dxz + dyz)/2 − dz² is −0.01, with z along the axis of Vzz. These counts move charge from anions to cations, so they compare only between sites with like neighbours, and to about 0.03 electron. A positive imbalance makes Vzz more positive, but uneven p orbitals, which aren't counted, often outweigh it."]}, "run_times": {"this_property": ["r²SCAN+rVV10 single point with electric field gradients (12 atoms, 96 k-points, spin-polarised): 47 s on 16 vCPUs (Intel Xeon).", "r²SCAN+rVV10 single point (12 atoms, 96 k-points, spin-polarised): 54 s on 16 vCPUs (Intel Xeon).", "Together these used 27 vCPU-minutes."]}}